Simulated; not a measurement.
{"formula": "Mg5Te4S", "space_group": "P3m1", "property": "Raman spectrum", "method": {"name": "harmonic modes at Γ, from force constants by displacements in r²SCAN+rVV10, and Born charges and Raman tensors by perturbation theory in r²SCAN, with Placzek's formula for a powder's areas at 532 nm and 300 K, off resonance", "program": "The DFT code, with our own scripts for the modes, their symmetries and their areas", "known_error": "In our tests on 40 insulators, half of 110 measured Raman lines were met within 1.4%, and nine in ten within 7%; the line of largest area was the one that is measured strongest in 8 of 10 crystals (whose spectra we took from memory), and no efficiency was set against a measured one."}, "notes": ["Strongest means of largest area. Widths aren't calculated, and a narrow line may stand taller.", "Only a few kinds of bond are examined in naming a mode's motion, so it may also stretch others.", "Polar modes are given at their transverse frequencies, with only the Raman area that is scattered within about 15 cm⁻¹ of those. Their longitudinal and oblique waves scatter at other frequencies, and are left out of the lines, the total and the shares.", "Stability away from Γ wasn't calculated.", "The values leave out spin–orbit coupling.", "The remaining notes are on the crystal's structure and ground state.", "The gap in r²SCAN+rVV10 is typically 20 to 30% too narrow, by our tests.", "With spin–orbit coupling a gap in r²SCAN+rVV10 is usually too narrow, so it needn't be nearer the real one than the gap without."], "caution": "Some of these results are doubtful; see the notes after them.", "values": {"lines_allowed_by_symmetry": 38, "strongest_line_cm-1": 241, "strongest_line_percent_of_area": 25, "strongest_line_efficiency_1e-9_per_cm_per_sr": 63, "total_efficiency_1e-9_per_cm_per_sr": 260, "lines": [{"frequency_cm-1": 16, "symmetry": "E", "area_percent_of_strongest": null, "kinetic_energy_and_motion": "Te 75%, Mg 19%"}, {"frequency_cm-1": 16, "symmetry": "E", "area_percent_of_strongest": null, "kinetic_energy_and_motion": "Te 82%, Mg 17%"}, {"frequency_cm-1": 28, "symmetry": "E", "area_percent_of_strongest": null, "kinetic_energy_and_motion": "Te 79%, Mg 17%"}, {"frequency_cm-1": 28, "symmetry": "E", "area_percent_of_strongest": null, "kinetic_energy_and_motion": "Te 82%, Mg 16%"}, {"frequency_cm-1": 34, "symmetry": "E", "area_percent_of_strongest": null, "kinetic_energy_and_motion": "Te 82%, Mg 16%"}, {"frequency_cm-1": 35, "symmetry": "E", "area_percent_of_strongest": null, "kinetic_energy_and_motion": "Te 84%, Mg 16%"}, {"frequency_cm-1": 37, "symmetry": "E", "area_percent_of_strongest": null, "kinetic_energy_and_motion": "Te 84%, Mg 16%"}, {"frequency_cm-1": 39, "symmetry": "A1", "area_percent_of_strongest": null, "kinetic_energy_and_motion": "Te 81%, Mg 16%"}, {"frequency_cm-1": 41, "symmetry": "A1", "area_percent_of_strongest": null, "kinetic_energy_and_motion": "Te 74%, Mg 19%"}, {"frequency_cm-1": 69, "symmetry": "E", "area_percent_of_strongest": 4, "kinetic_energy_and_motion": "S 44%, Mg 42%"}, {"frequency_cm-1": 70, "symmetry": "E", "area_percent_of_strongest": 6, "kinetic_energy_and_motion": "S 42%, Mg 41%, Te 17%"}, {"frequency_cm-1": 73, "symmetry": "A1", "area_percent_of_strongest": "<1", "kinetic_energy_and_motion": "Te 86%"}, {"frequency_cm-1": 78, "symmetry": "A1", "area_percent_of_strongest": 17, "kinetic_energy_and_motion": "Te 82%"}, {"frequency_cm-1": 100, "symmetry": "A1", "area_percent_of_strongest": "<1", "kinetic_energy_and_motion": "Te 91%"}, {"frequency_cm-1": 111, "symmetry": "A1", "area_percent_of_strongest": 3, "kinetic_energy_and_motion": "Te 91%"}, {"frequency_cm-1": 121, "symmetry": "A1", "area_percent_of_strongest": "<1", "kinetic_energy_and_motion": "Te 97%"}, {"frequency_cm-1": 161, "symmetry": "A1", "area_percent_of_strongest": 5, "kinetic_energy_and_motion": "S 48%, Mg 35%, Te 18%"}, {"frequency_cm-1": 175, "symmetry": "A1", "area_percent_of_strongest": 50, "kinetic_energy_and_motion": "S 42%, Te 31%, Mg 27%"}, {"frequency_cm-1": 226, "symmetry": "E", "area_percent_of_strongest": "<1", "kinetic_energy_and_motion": "Mg 54%, S 45%; stretches Mg–S"}, {"frequency_cm-1": 226, "symmetry": "E", "area_percent_of_strongest": 7, "kinetic_energy_and_motion": "Mg 54%, S 45%; stretches Mg–S"}, {"frequency_cm-1": 241, "symmetry": "A1", "area_percent_of_strongest": 100, "kinetic_energy_and_motion": "Mg 85%"}, {"frequency_cm-1": 251, "symmetry": "E", "area_percent_of_strongest": 6, "kinetic_energy_and_motion": "Mg 84%, Te 16%"}, {"frequency_cm-1": 251, "symmetry": "E", "area_percent_of_strongest": "<1", "kinetic_energy_and_motion": "Mg 84%, Te 16%"}, {"frequency_cm-1": 252, "symmetry": "E", "area_percent_of_strongest": "<1", "kinetic_energy_and_motion": "Mg 84%, Te 15%"}, {"frequency_cm-1": 253, "symmetry": "E", "area_percent_of_strongest": "<1", "kinetic_energy_and_motion": "Mg 84%, Te 15%"}, {"frequency_cm-1": 254, "symmetry": "E", "area_percent_of_strongest": "<1", "kinetic_energy_and_motion": "Mg 84%, Te 15%"}, {"frequency_cm-1": 254, "symmetry": "E", "area_percent_of_strongest": 2, "kinetic_energy_and_motion": "Mg 84%, Te 15%"}, {"frequency_cm-1": 254, "symmetry": "E", "area_percent_of_strongest": "<1", "kinetic_energy_and_motion": "Mg 84%"}, {"frequency_cm-1": 255, "symmetry": "E", "area_percent_of_strongest": 13, "kinetic_energy_and_motion": "Mg 84%, Te 16%"}, {"frequency_cm-1": 275, "symmetry": "A1", "area_percent_of_strongest": 59, "kinetic_energy_and_motion": "Mg 95%"}, {"frequency_cm-1": 278, "symmetry": "A1", "area_percent_of_strongest": 3, "kinetic_energy_and_motion": "Mg 97%"}, {"frequency_cm-1": 281, "symmetry": "A1", "area_percent_of_strongest": 62, "kinetic_energy_and_motion": "Mg 89%"}, {"frequency_cm-1": 283, "symmetry": "A1", "area_percent_of_strongest": 4, "kinetic_energy_and_motion": "Mg 93%"}, {"frequency_cm-1": 287, "symmetry": "A1", "area_percent_of_strongest": 18, "kinetic_energy_and_motion": "Mg 90%"}, {"frequency_cm-1": 292, "symmetry": "A1", "area_percent_of_strongest": 4, "kinetic_energy_and_motion": "Mg 87%"}, {"frequency_cm-1": 295, "symmetry": "A1", "area_percent_of_strongest": 7, "kinetic_energy_and_motion": "Mg 86%"}, {"frequency_cm-1": 375, "symmetry": "A1", "area_percent_of_strongest": 33, "kinetic_energy_and_motion": "Mg 60%, S 39%; stretches Mg–S"}, {"frequency_cm-1": 388, "symmetry": "A1", "area_percent_of_strongest": 1, "kinetic_energy_and_motion": "Mg 58%, S 42%; stretches Mg–S"}], "optical_modes_by_where_symmetry_allows_them": {"Raman and infrared": "19A1 + 19E"}, "mean_electronic_permittivity": 4.8}, "structure": {"cell": {"a": 4.452, "c": 36.175}, "sites": [["Mg", "1a", 0, 0, 0], ["Mg", "1a", 0, 0, 0.1863], ["Mg", "1a", 0, 0, 0.3727], ["Mg", "1a", 0, 0, 0.5818], ["Mg", "1a", 0, 0, 0.791], ["Mg", "1b", "1/3", "2/3", 0.0814], ["Mg", "1b", "1/3", "2/3", 0.2677], ["Mg", "1b", "1/3", "2/3", 0.4772], ["Mg", "1b", "1/3", "2/3", 0.6864], ["Mg", "1b", "1/3", "2/3", 0.8956], ["Te", "1a", 0, 0, 0.1091], ["Te", "1a", 0, 0, 0.2955], ["Te", "1a", 0, 0, 0.5046], ["Te", "1a", 0, 0, 0.7137], ["Te", "1a", 0, 0, 0.9228], ["Te", "1b", "1/3", "2/3", 0.4], ["Te", "1b", "1/3", "2/3", 0.6092], ["Te", "1b", "1/3", "2/3", 0.8183], ["S", "1b", "1/3", "2/3", 0.0144], ["S", "1b", "1/3", "2/3", 0.2007]], "relaxed_in": "r²SCAN+rVV10", "starting_structure": "a calculated one from the Alexandria database"}, "ground_state": {"method": "r²SCAN+rVV10", "program": "dft", "energy_above_hull_meV_per_atom": 50, "magnetic_order": "none"}, "notes_on_the_results": {"notes": ["Its lines under 50 cm⁻¹ aren't counted among the strongest, in the shares or in the efficiencies. They lie close to the laser's own line, and their areas go nearly as the inverse square of an unsure frequency. As calculated, and in percent of the strongest line above 50 cm⁻¹, those areas are under 1 at 16, 3 at 16, 1 at 28, under 1 at 28, under 1 at 34, under 1 at 35, 9 at 37, 56 at 39 and under 1 at 41 cm⁻¹.", "In the vibration at 241 cm⁻¹, with the largest move of an atom taken as 0.1 Å, the first-order changes of length include −0.01 to +0.03 Å for Mg–S (2.42 to 2.62 Å long, and changing most at 2.62) and −0.11 to +0.03 Å for Mg–Te (2.75 to 2.79 Å long, and changing most at 2.79).", "For the three strongest lines above 50 cm⁻¹, the sites with at least 15% of the kinetic energy are: Mg2 (23%) and Mg1 (17%) in the A1 line at 241 cm⁻¹; Mg2 (51%) in the A1 line at 281 cm⁻¹; Mg1 (43%) and Mg10 (31%) in the A1 line at 275 cm⁻¹. An element's sites are numbered in the structure's order.", "With a least direct gap of only 2.16 eV in r²SCAN+rVV10, the Raman strengths are rough, and in our test a gap of 1.2 eV gave ZnO the wrong strongest line. They grow fast as a gap narrows, so any error in the gap shows in them, and a laser of 2.33 eV that is near the real gap, or above it, gives other strengths, by resonance.", "The lowest frequency is too near zero to tell whether the crystal would distort, since for such a vibration a real one under 20 cm⁻¹ can't be told from an imaginary one."]}, "run_times": {"this_property": ["r²SCAN+rVV10 finite-difference Γ-point phonons with their ground state (20 atoms, 36 k-points): 3.6 min on 16 vCPUs (AMD EPYC).", "r²SCAN DFPT permittivity and Born charges with their ground state (20 atoms, 36 k-points, further k-points of its own for the field's response): 85 s on 16 vCPUs (AMD EPYC).", "r²SCAN DFPT Raman tensors and χ⁽²⁾ with their ground state (20 atoms, 25 k-points, 200-point k-mesh for the density and further k-points of its own for the field's response): 15 min on 16 vCPUs (Intel Xeon).", "Together these used 5.3 vCPU-hours."]}}